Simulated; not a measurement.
{"formula": "AgV2(PO4)(P2O7)", "space_group": "C2/c", "property": "dielectric response", "method": {"name": "r²SCAN+U (U = 1 eV on V) finite displacements for the vibrations and the Born charges, by forces and Berry phases, and HSE06 perturbation theory for the electronic permittivity, at 0 K, in its magnetic order", "program": "dft", "known_error": "In our tests of this method on magnetic insulators in which HSE06 gave a value, most of them with a U, the electronic permittivity was typically 5% from the measured one (12 crystals, whose mean errors reached 10%), and the static one typically 7% (15, many measured at room temperature, whose mean errors reached 21%)."}, "notes": ["Perturbation theory here doesn't take r²SCAN with spin, so the electronic permittivity is HSE06's, on the same structure.", "The indices and the reflectance, at normal incidence, hold well below the gap and above the vibrations, and the polarisability is by Clausius and Mossotti's relation. A single permittivity is a mean over directions, and the single index and the reflectance follow from the mean electronic permittivity. The principal indices are listed lowest first, and the birefringence is their spread.", "Tensors have x along a and y in the plane of a and b, and a Born tensor is that of the atom at its site's listed position, with a row for each direction of the field. An element's sites are numbered in the structure's order.", "The listed frequencies are harmonic, at Γ and transverse, with each degenerate set given once. Stability away from Γ wasn't calculated.", "The remaining notes are on the crystal's structure and ground state.", "In our tests on oxides, the gap in r²SCAN with a U missed measured ones by 0.5 eV on average, and was about as often too wide as too narrow.", "r²SCAN+U can choose the wrong magnetic order, or give one to a crystal that really has none."], "caution": "Some of these results are doubtful; see the notes after them.", "structure": {"cell": {"a": 11.586, "b": 8.568, "c": 8.765, "beta": 114.37}, "sites": [["Ag", "4c", 0.25, 0.25, 0], ["V", "8f", 0.1249, 0.2389, 0.5406], ["P", "4e", 0, 0.9581, 0.25], ["P", "8f", 0.1121, 0.438, 0.215], ["O", "4e", 0, 0.5155, 0.25], ["O", "8f", 0.0552, 0.3311, 0.0648], ["O", "8f", 0.0702, 0.0551, 0.4064], ["O", "8f", 0.1004, 0.1477, 0.7283], ["O", "8f", 0.1876, 0.4276, 0.6927], ["O", "8f", 0.1878, 0.344, 0.3762]], "relaxed_in": "r²SCAN+U (U = 1 eV on V)", "starting_structure": "a calculated one from the Alexandria database"}, "values": {"static_permittivity": 11.4, "electronic_permittivity": 3.27, "ionic_permittivity": 8.12, "refractive_index": 1.81, "principal_refractive_indices": [1.756, 1.818, 1.852], "birefringence": 0.096, "reflectance_below_the_gap": 0.083, "electronic_polarisability_Å3_per_formula_unit": 20.4, "static_permittivity_tensor": [[8.99, 0, -2.91], [0, 13.5, 0], [-2.91, 0, 11.7]], "electronic_permittivity_tensor": [[3.11, 0, -0.1], [0, 3.3, 0], [-0.1, 0, 3.4]], "born_charges_e": [{"site": "Ag", "mean": 1.44, "tensor": [[1.46, -0.07, 0.14], [-0.01, 1.21, 0.15], [0.01, 0.13, 1.65]]}, {"site": "V", "mean": 3.85, "tensor": [[3.31, -0.01, -0.7], [0.36, 4.1, 0.24], [-0.36, 0.41, 4.14]]}, {"site": "P1", "mean": 4.42, "tensor": [[4.31, 0, -0.01], [0, 4.61, 0], [-0.79, 0, 4.33]]}, {"site": "P2", "mean": 3.86, "tensor": [[3.4, -0.23, 0.04], [0.7, 4.12, -0.27], [-0.24, -0.48, 4.04]]}, {"site": "O1", "mean": -1.79, "tensor": [[-2.92, 0, 0.41], [0, -1.24, 0], [0.46, 0, -1.22]]}, {"site": "O2", "mean": -1.69, "tensor": [[-1.58, -0.15, -0.21], [-0.41, -1.61, -0.64], [-0.28, -0.55, -1.88]]}, {"site": "O3", "mean": -2.07, "tensor": [[-1.1, -0.12, -0.08], [-0.29, -2.55, -1.34], [-0.17, -1.39, -2.54]]}, {"site": "O4", "mean": -2.12, "tensor": [[-2.27, -0.85, 0.58], [-1.05, -1.9, 0.39], [0.97, 0.51, -2.19]]}, {"site": "O5", "mean": -1.89, "tensor": [[-1.28, 0.42, 0.17], [0.62, -2.76, -0.63], [0.25, -0.78, -1.62]]}, {"site": "O6", "mean": -1.98, "tensor": [[-1.91, 0.15, -0.07], [-0.12, -1.68, 0.98], [-0.01, 0.98, -2.34]]}], "infrared_active_frequencies_cm-1": [24, 27, 56, 63, 84, 88, 120, 153, 156, 170, 176, 202, 210, 218, 242, 254, 255, 275, 301, 308, 323, 338, 360, 364, 383, 388, 395, 427, 460, 481, 484, 512, 536, 539, 558, 559, 594, 626, 654, 764, 921, 973, 980, 1008, 1011, 1049, 1077, 1084, 1091, 1165, 1179], "permittivity_that_each_adds": [0.94, 1.83, 0.06, 0.57, 0.04, 0.44, 0.13, 0.01, 0.09, 0.1, 0.02, 0.0, 0.02, 0.02, 0.11, 0.2, 0.0, 0.16, 0.11, 0.01, 0.16, 0.0, 0.75, 0.61, 0.24, 0.01, 0.17, 0.0, 0.0, 0.0, 0.01, 0.08, 0.06, 0.0, 0.0, 0.07, 0.24, 0.01, 0.02, 0.02, 0.05, 0.16, 0.08, 0.05, 0.07, 0.11, 0.15, 0.03, 0.05, 0.06, 0.02], "other_optical_frequencies_cm-1": [74, 137, 149, 156, 174, 181, 187, 192, 202, 217, 229, 234, 243, 273, 285, 288, 315, 328, 332, 341, 383, 389, 391, 414, 422, 456, 466, 470, 519, 543, 557, 560, 580, 589, 629, 666, 756, 932, 978, 981, 1019, 1023, 1058, 1070, 1071, 1132, 1133, 1183], "highest_polar_longitudinal_frequency_cm-1": 1239}, "ground_state": {"method": "r²SCAN+U", "program": "dft", "energy_above_hull_meV_per_atom": 7, "magnetic_order": "ferromagnetic"}, "notes_on_the_results": {"notes": ["Of the 8.12 that the ions add to the mean permittivity, 1.83 comes from the vibration at 27 cm⁻¹ (kinetic energy 83% Ag), 0.94 from that at 24 cm⁻¹ (95% Ag) and 0.75 from that at 360 cm⁻¹ (62% O and 33% V). The polar vibrations' mean frequency, weighted by what each adds and taken over inverse squares, is 43 cm⁻¹.", "The lowest optical vibration's kinetic energy is 95% Ag, and the highest one's 63% O and 37% P.", "Where the gap without exact exchange is narrow or closed, as it is here, HSE06's electronic permittivity can be far off.", "The structure's symmetry forbids piezoelectricity.", "For comparison, the crystal was relaxed again and calculated wholly in PBEsol, with a U of 2.4 eV on V. Its volume there is 0.5% smaller. Its gap on the k-mesh is then 1.26 eV. That gives a mean electronic permittivity of 3.94 and a static one of 13.6, with the lowest vibration at 22 cm⁻¹. That relaxation, and any run in PBEsol with phonons or Berry phases, count in this record's times, but not in its values."]}, "run_times": {"this_property": ["r²SCAN+U finite-difference Γ-point phonons with their ground state, 2 runs (34 atoms, spin-polarised): 84 min (60 k-points) and 4.7 h (245 k-points) on 16 vCPUs (Intel Xeon).", "r²SCAN+U single point with Berry-phase polarisation, 52 runs (34 atoms, 5×5×5 k-mesh, spin-polarised): 63 s to 6.8 min each on 16 vCPUs, summing to 2.4 h.", "HSE06 single point (34 atoms, 24 k-points, spin-polarised): 24 min on 16 vCPUs (Intel Xeon).", "HSE06 DFPT permittivity and Born charges with their ground state (34 atoms, 24 k-points, further k-points of its own for the field's response, spin-polarised): 21 min on 32 vCPUs (Intel Xeon).", "PBEsol+U single point, 2 runs (34 atoms, 30 k-points, spin-polarised): 34 to 64 s each on 4 vCPUs (Intel Xeon).", "PBEsol+U single point (34 atoms, 100 k-points, spin-polarised): 41 s on 16 vCPUs (Intel Xeon).", "PBEsol+U search for the lowest filling of the orbitals (34 atoms, 9 k-points, spin-polarised, light settings): 4.4 min on 4 vCPUs (Intel Xeon).", "PBEsol+U relaxation (34 atoms, 30 k-points, spin-polarised, 8 steps): 44 s on 16 vCPUs (Intel Xeon).", "PBEsol+U single point with band energies, 2 runs (34 atoms, 100 k-points, spin-polarised): 38 s (bands at 63 k-points) and 50 s (bands at 11 k-points) on 16 vCPUs (Intel Xeon).", "PBEsol+U DFPT Γ-point phonons, permittivity and Born charges with their ground state (34 atoms, 60 k-points, 72-point k-mesh for the field's response in a reduced basis, spin-polarised): 2.8 h on 16 vCPUs (Intel Xeon).", "Together these used 199 vCPU-hours."]}}